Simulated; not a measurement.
{"formula": "CoCl2", "space_group": "R-3m", "property": "relaxed structure and ground state", "method": {"name": "PBE+D3", "program": "dft", "in_general": "The crystal is relaxed with density functional theory in a plane-wave PAW code, using PBE+D3, with spin. That is PBE, a GGA functional, with the D3(BJ) correction for dispersion forces. DFT starts from a learned potential's guess (PET-MAD or PET-OMat) where that lies near the starting structure, and from the starting structure too where the guess goes far. A few collinear magnetic orders are tried wherever a moment survives, and the relaxation keeps the starting symmetry unless such an order lowers it. All this is at 0 K, for perfectly ordered crystals, without zero-point energy, spin–orbit coupling or a Hubbard U."}, "caution": "Some of these results are doubtful; see the notes after them.", "values": {"volume_Å3_per_atom": 20.27, "density_g_per_cm3": 3.55, "formation_energy_eV_per_atom": -0.688, "band_gap_eV": 0.33, "least_direct_gap_eV": 0.36, "magnetic_order": "antiferromagnetic", "net_spin_moment_μB_per_formula_unit": 0.0, "largest_atomic_spin_moment_μB": 2.49}, "structure": {"cell": {"a": 3.497, "c": 17.219}, "sites": [["Co", "3a", 0, 0, 0], ["Cl", "6c", 0, 0, 0.2559]], "relaxed_in": "PBE+D3", "starting_structure": "a measured one from the Crystallography Open Database", "before_relaxation": {"space_group": "R-3m", "cell": {"a": 3.543, "c": 17.431}, "sites": [["Co", "3a", 0, 0, 0], ["Cl", "6c", 0, 0, 0.25]]}}, "measured": ["Measured at an unlisted temperature: a = 3.543 Å and c = 17.431 Å (Zeitschrift für Kristallographie 88, 136, 1934; COD 1011293). Cells that old were often given in kX units, and so may be 0.2% too short. The relaxed volume is 3.8% smaller. In the measured cell, the relaxed fractional coordinates put every atom within 0.11 Å of its measured place."], "notes_on_the_results": {"notes": ["Relaxed CoCl₂: space group R-3m, 3 atoms in the primitive cell, 20.27 Å³ per atom, 3.55 g/cm³", "Neighbours: Co has 6 Cl at 2.42 Å [CoCl₆ octahedron]. Cl has 3 Co at 2.42 Å. The shortest Co–Co distance is 3.50 Å.", "The strongest bonds, judged by their lengths, form layers, and the shortest contact between those is Cl–Cl at 3.68 Å.", "DFT ends in this structure both from the starting structure and from a learned potential's guess.", "Formation energy: −0.688 eV per atom, from ferromagnetic hcp Co (space group P6_3/mmc) and Cl₂ molecules.", "D3's coefficients for Co aren't steady in this crystal. As its lengths go from 85% to 102%, their change moves D3's energy by 29 meV per atom, by the program s-dftd3. In our tests of HSE06+D3, crystals in which it moved by over 8 meV per atom typically came out 2% larger in volume than in r²SCAN+rVV10, and others 3% smaller. So this cell and its energy may be false.", "Magnetism: antiferromagnetic, with no net moment. Spins are parallel out to 6.06 Å, and opposed in all of the Co–Co pairs at 6.08 Å and in none at 6.99 Å. The spins form alternating (001) layers, 5.7 Å apart. The moments within atomic spheres, whose radii are about 0.4 of each atom's shortest bond and so grow with it, are Co ±2.49, Cl ±0.18 μB.", "This is the lowest state found from nine collinear starts. On the structure relaxed from parallel spins, rougher runs with fewer k-points give the states these energies in meV per Co, by the share of Co–Co pairs that are opposed: this order (none at 3.50 Å, none at 6.06 Å and all at 6.11 Å), −4.3; none at 3.50 Å, none at 6.06 Å and half at 6.11 Å, −2.2; parallel, 0; 1/3 at 3.50 Å, 2/3 at 6.06 Å and 1/6 at 6.11 Å, +2.8. With each relaxed and with the full k-points, this state lies 4.5 meV per Co below parallel spins. The list leaves out further states, from +12.8 up.", "Band gap (PBE+D3): 0.33 eV, indirect. The least direct gap is 0.36 eV. That is in the zone of the magnetic cell, which is twice as large as the crystal's primitive cell and folds its bands."], "on_the_method": {"caveats": ["D3's coefficients for Co aren't steady in this crystal. As its lengths go from 85% to 102%, their change moves D3's energy by 29 meV per atom, by the program s-dftd3. In our tests of HSE06+D3, crystals in which it moved by over 8 meV per atom typically came out 2% larger in volume than in r²SCAN+rVV10, and others 3% smaller. So this cell and its energy may be false.", "D3's coefficients change steeply with this crystal's size, which may have given it a false cell, energy, modulus or magnetic order."]}}, "run_times": {"this_calculation": ["PBE+D3 single point, 14 runs: from 2 s (3 atoms, 196 k-points, light settings) to 27 s (12 atoms, 64 k-points, spin-polarised, light settings) on 4 vCPUs (Intel Xeon), summing to 3.1 min.", "PBE+D3 relaxation, 5 runs (spin-polarised): from 13 s (3 atoms, 338 k-points, 2 steps) to 89 s (6 atoms, 392 k-points, 6 steps) on 4 vCPUs (Intel Xeon), summing to 3.1 min.", "PBE+D3 single point with band energies, 3 runs (6 atoms, 392 k-points, spin-polarised): from 37 s (bands at 22 k-points) to 45 s (bands at 112 k-points) on 4 vCPUs (Intel Xeon), summing to 2.0 min.", "s-dftd3, D3 dispersion energies at several volumes (3 atoms): 1 s on 4 vCPUs (AMD EPYC).", "Together these used 33 vCPU-minutes."]}}